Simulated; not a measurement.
{"formula": "CrP2Se6", "space_group": "R3", "property": "lattice thermal conductivity", "of": {"temperature_K": 600}, "method": {"name": "the phonons' Boltzmann equation with three-phonon, four-phonon and isotope scattering but none by electrons or spins, and wave-like tunnelling between branches, on forces from r²SCAN+rVV10", "program": "The DFT code, phono3py 4.13 and FourPhonon 1.3, with our own scripts for the force constants", "known_error": "In our test on six metals, against the lattice's part in published calculations that have the electrons' scattering, three came within 15% and three were about 2 to 4 times too high, and four carbides and nitrides that we checked for their high values were 4 to 9 times too high."}, "notes": ["The crystal is taken as perfectly ordered, and any mixing of its elements on one kind of site, as in a solid solution, would usually lower the conductivity, and greatly if their masses differ widely.", "The conductivity is a mean over directions, for the perfect lattice as it is at 0 K, whether or not that survives to this temperature.", "The force constants were fitted to the forces in 158 randomly displaced supercells, without the long-range forces of Born charges, which need a gap.", "Across weak bonds the value is the least sure: in three layered crystals, other random supercells moved it by 11 to 24%, and the ratio of the best direction to the worst by up to 37%.", "The forces are those of the ferromagnetic state that was calculated, at 0 K. Heat that the spins carry is left out, and so is their scattering of phonons. That scattering would lower the lattice's part, above all where the spins are disordered.", "The strongest bonds set the cubic forces' share, which says little of a loosely held atom.", "The carriers' medians are weighted by the heat that each mode carries, and that of the free path needn't be the product of the other two. These medians follow whichever modes still carry the heat, so more scattering can raise them.", "The carriers' speed along a direction is only its part that way, and the figures that name no direction are of the mean.", "Branches are counted from the lowest at each wavevector.", "The phonons' mesh has 1,089 wavevectors, and a listed mode's share of the heat is that of all its equivalent wavevectors together. The modes nearest Γ also stand for the longer waves that the mesh misses, so their shares, and those of the lowest frequencies, depend on the mesh.", "Tunnelling between branches is in the conductivity, and is left out of the shares of the heat and of the medians.", "An element's sites are numbered in the order in which the structure lists them.", "The heat capacity and the diffusivity too are the vibrations' alone.", "The supercells' electrons are smeared by 0.2 eV, which weakens any anomaly that comes from the Fermi surface.", "Wavevectors q are in the reciprocal axes of the conventional cell.", "The remaining notes are on the crystal's structure and ground state.", "Without a U, r²SCAN+rVV10 can turn an insulating sulfide or selenide with moments into a metal, as r²SCAN did GaV₄S₈ in our tests, though most such metals had no gap in HSE06 either.", "r²SCAN+rVV10 can give a metal moments that are too large, or that the real one lacks, and can choose the wrong order."], "caution": "Some of these results are doubtful; see the notes after them.", "values": {"conductivity_W_per_m_K": 1.6, "conductivity_by_axis_W_per_m_K": {"a": 2.2, "b": 2.2, "c": 0.49}, "isotopically_pure_conductivity_W_per_m_K": 1.6, "conductivity_in_100_nm_grains_W_per_m_K": 1.2, "conductivity_by_axis_within_one_100_nm_grain_W_per_m_K": {"a": 1.7, "b": 1.7, "c": 0.37}, "frequency_below_which_heat_is_carried_in_100_nm_grains_cm-1": {"50%": 40, "90%": 100}, "percent_of_heat_by_the_lowest_three_branches_in_100_nm_grains": 82, "lattice_thermal_diffusivity_mm2_per_s": 0.98, "isochoric_heat_capacity_MJ_per_m3_K": 1.66, "heat_carriers": {"median_free_path_nm": 21, "median_speed_km_per_s": 1.9, "median_lifetime_ps": 9.0, "percent_of_heat_capacity_that_carries_half_the_heat": 1.1}, "heat_carriers_along_the_best_direction": {"median_speed_km_per_s": 1.6, "median_lifetime_ps": 8.3, "percent_of_heat_capacity_that_carries_half_the_heat": 0.7}, "heat_carriers_along_the_worst_direction": {"median_speed_km_per_s": 1.2, "median_lifetime_ps": 18, "percent_of_heat_capacity_that_carries_half_the_heat": 0.17}, "frequency_below_which_heat_is_carried_cm-1": {"50%": 35, "90%": 92}, "percent_of_heat_by_frequency_cm-1": {"0 to 20": 15, "20 to 40": 45, "40 to 60": 23, "60 to 80": 6, "80 to 100": 3, "100 to 120": 5, "over 120": 3}, "percent_of_heat_by_branch": {"1": 19, "2": 28, "3": 39, "4": 1, "5": 1, "6": 0, "7 to 27": 11}, "modes_that_carry_the_most_heat": [{"branch": 3, "at": "q = (1/11, 0, 0)", "equivalent_wavevectors": 6, "frequency_cm-1": 22, "speed_km_per_s": 3.8, "lifetime_ps": 39, "percent_of_heat": 7.2}, {"branch": 3, "at": "q = (1/11, 0, 1/3)", "equivalent_wavevectors": 6, "frequency_cm-1": 23, "speed_km_per_s": 3.5, "lifetime_ps": 28, "percent_of_heat": 3.9}, {"branch": 3, "at": "q = (0, 1/11, 1/3)", "equivalent_wavevectors": 6, "frequency_cm-1": 23, "speed_km_per_s": 3.5, "lifetime_ps": 25, "percent_of_heat": 3.5}, {"branch": 2, "at": "q = (1/11, 0, 0)", "equivalent_wavevectors": 6, "frequency_cm-1": 12, "speed_km_per_s": 2.1, "lifetime_ps": 53, "percent_of_heat": 3.0}, {"branch": 3, "at": "q = (1/11, 1/11, 0)", "equivalent_wavevectors": 6, "frequency_cm-1": 37, "speed_km_per_s": 3.4, "lifetime_ps": 15, "percent_of_heat": 1.7}, {"branch": 3, "at": "q = (1/11, 1/11, 1/3)", "equivalent_wavevectors": 6, "frequency_cm-1": 36, "speed_km_per_s": 3.3, "lifetime_ps": 15, "percent_of_heat": 1.5}, {"branch": 1, "at": "q = (0, 1/11, 1/3)", "equivalent_wavevectors": 6, "frequency_cm-1": 14, "speed_km_per_s": 2.0, "lifetime_ps": 29, "percent_of_heat": 1.4}, {"branch": 2, "at": "q = (0, 1/11, 1/3)", "equivalent_wavevectors": 6, "frequency_cm-1": 14, "speed_km_per_s": 1.9, "lifetime_ps": 32, "percent_of_heat": 1.3}], "heat_capacity_weighted_anharmonic_linewidth_percent_of_frequency": 3.7, "that_linewidth_without_four_phonon_scattering_percent": 2.2, "cubic_forces_at_classical_thermal_displacements_percent_of_harmonic": 27, "four_phonon_percent_of_heat_carrying_phonons_scattering": 11, "tunnelling_percent_of_conductivity": 6}, "structure": {"cell": {"a": 6.158, "c": 19.956}, "sites": [["Cr", "3a", 0, 0, 0], ["P", "3a", 0, 0, 0.2776], ["P", "3a", 0, 0, 0.3872], ["Se", "9b", 0.0027, 0.31, 0.0832], ["Se", "9b", 0.002, 0.6941, 0.916]], "relaxed_in": "r²SCAN+rVV10", "starting_structure": "a calculated one from the Alexandria database"}, "ground_state": {"method": "r²SCAN+rVV10", "program": "dft", "energy_above_hull_meV_per_atom": 22, "magnetic_order": "ferromagnetic"}, "notes_on_the_results": {"notes": ["Its phonons live so long that scattering by electrons, which is left out, may well dominate. So the conductivity may be several times too high, and fall too fast with temperature.", "In r²SCAN+rVV10 the crystal has no gap, or one of under 0.1 eV. Heat that electrons carry, which is most of a good metal's, is left out, and so is their scattering of phonons. In our test, InAs, InSb and black phosphorus, whose calculated gaps are under 0.1 eV, came within 13% of their measured conductivities. Cu, TiC and θ-TaN came within 15% of the lattice's part in published calculations that have that scattering, but W was 4 times as high. Al was about 2 to 3.5 times as high as published even without it. TiN, HfN, TaC and NbC, which were checked for their high values, were 4 to 9 times as high as published lattice parts.", "The conductivity would be 13% higher without four-phonon scattering, and 5% lower in the relaxation-time approximation.", "Our own correction for the longest sound waves, which phono3py's mesh samples poorly, gives 10% of the conductivity.", "The grains' walls are taken to scatter every phonon. The conductivity in grains includes 0.10 W/(m K) of tunnelling, which was calculated again with the walls' scattering added to the modes' widths. The values by axis within one grain include tunnelling.", "Tunnelling isn't calculated again for the mean values without four-phonon scattering and with one isotope of each element, but is held at 0.10 W/(m K).", "By the fitted force constants, the lowest optical mode at Γ is 63 cm⁻¹, with 98% of its kinetic energy on Se (49% on Se2 and 48% on Se1); and the lowest mode of the waves that double the cell, at q = (0, 0, 3/2), is 20 cm⁻¹, moving the atoms mostly perpendicular to c, with 80% of its kinetic energy on Se (40% on Se1 and 40% on Se2) and 11% on P. Under 40 cm⁻¹ the fit can be off by tens of cm⁻¹, and can hide a weak instability. A mode can be low because its atoms are heavy, so these shares needn't show which atom is held most loosely.", "A separate calculation of its harmonic spectrum, by frozen waves, found no imaginary mode at its own wavevectors."]}, "run_times": {"this_property": ["Drawing of randomly displaced supercells: 2 s on 4 vCPUs (Intel Xeon).", "r²SCAN+rVV10 single point, 162 runs (spin-polarised): from 31 s (36 atoms, 16 k-points) to 1.8 min (45 atoms, 60 k-points) on 16 vCPUs (AMD EPYC), summing to 2.4 h.", "phono3py and FourPhonon, phonon Boltzmann transport with three-phonon scattering and randomly sampled four-phonon processes, after a fit of force constants to given forces (9 atoms, 1,089 three-phonon q-points): 3.1 min on 16 vCPUs (AMD EPYC).", "Together these used 40 vCPU-hours."]}}